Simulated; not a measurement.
{"formula": "YbCuSi", "space_group": "P6_3/mmc", "property": "Bader charges", "method": {"name": "r²SCAN, with Bader's analysis of the density", "program": "our DFT code", "known_error": "In our tests on over 100 crystals, our DFT code's and VASP's mean charges of an element differed by 0.01 e in the median, and by about 0.3 e at most, in perchlorates, where our DFT code's match a calculation with all the electrons."}, "notes": ["A Bader charge is not an oxidation state: in a salt it's usually smaller, and in an alloy it also counts how the atoms share the space.", "Our own script averages the atoms' charges, and gives any maximum of the density on a bond between two like atoms of a non-metal or metalloid to those atoms.", "Electrons between the atoms, as in an electride, count as an atom's unless the density has a maximum there.", "The values leave out spin–orbit coupling.", "The remaining notes are on the crystal's structure and ground state.", "r²SCAN binds trivalent Yb too weakly, by about 0.6 eV for each Yb atom beyond its usual error, and divalent YbCl₂ by 0.4, in our tests against measurement. It also puts Yb's filled 4f levels too high, which narrows the gap of a compound of divalent Yb or closes it."], "caution": "The crystal's structure or ground state is in some doubt; see the notes after the results.", "values": {"mean_charges_e": {"Yb": 1.52, "Cu": -0.62, "Si": -0.9}, "mean_basin_volumes_Å3": {"Yb": 15.7, "Cu": 17.4, "Si": 22.7}}, "structure": {"cell": {"a": 4.059, "c": 7.824}, "sites": [["Yb", "2a", 0, 0, 0], ["Cu", "2c", "1/3", "2/3", 0.25], ["Si", "2d", "1/3", "2/3", 0.75]], "relaxed_in": "r²SCAN", "starting_structure": "a measured one from the Crystallography Open Database"}, "ground_state": {"method": "r²SCAN", "program": "our DFT code", "energy_above_hull_meV_per_atom": 0, "magnetic_order": "antiferromagnetic", "kind_of_order_is_decided_in_this_method": false}, "notes_on_the_results": {"notes": ["The remaining notes are on the crystal's structure and ground state.", "Its volume ends 6% larger and its cell's c ends 9% longer than in the measured structure from which it began, which is beyond the usual error.", "Learned potentials relaxed some other structures of this formula and put them higher, and DFT didn't calculate them, so one may still be lower.", "The magnetic order is undecided, since the lowest states are too close to rank with confidence. DFT often gives a metal weak moments that the real one lacks, so this one's may not be real.", "Spin–orbit coupling takes the ground state's density of states at the Fermi level from 1.56 to 2.17 per eV per atom. So large a change may come from a sharp peak, and is then unreliable.", "Spin–orbit coupling takes the ground state's largest spin moment from 0.41 to 0.26 μB."]}, "run_times": {"this_property": ["Our DFT code, r²SCAN single point with Bader charges (12 atoms, 576 k-points, spin-polarised): 60 s on 16 vCPUs (AMD EPYC)."]}}